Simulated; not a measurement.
{"formula": "Ta4AlC3", "space_group": "P6_3/mmc", "property": "relaxed structure and ground state", "method": {"name": "optB86b-vdW", "program": "VASP 6.6.1", "in_general": "The crystal is relaxed with density functional theory in VASP, a plane-wave PAW code, using optB86b-vdW, a nonlocal van der Waals functional, with spin. DFT starts from a learned potential's guess (PET-MAD or PET-OMat) where that lies near the starting structure, and from the starting structure too where the guess goes far. A few collinear magnetic orders are tried wherever a moment survives, and the relaxation keeps the starting symmetry unless such an order lowers it. All this is at 0 K, for perfectly ordered crystals, without zero-point energy, spin–orbit coupling or a Hubbard U. VASP gives the energies, forces and stresses, and our own optimiser moves the atoms and the cell, with the stress corrected for the finite cutoff.", "caveats": ["Two forms have this group. This is α, of the Ti₄AlN₃ type, and β is calculated apart."]}, "values": {"volume_Å3_per_atom": 12.78, "density_g_per_cm3": 12.78, "formation_energy_eV_per_atom": -0.643, "band_gap_eV": 0.0, "magnetic_order": "none"}, "structure": {"cell": {"a": 3.125, "c": 24.171}, "sites": [["Ta", "4e", 0, 0, 0.1576], ["Ta", "4f", "1/3", "2/3", 0.0551], ["Al", "2c", "1/3", "2/3", 0.25], ["C", "2a", 0, 0, 0], ["C", "4f", "1/3", "2/3", 0.6081]], "relaxed_in": "optB86b-vdW", "starting_structure": "a measured one from the Crystallography Open Database", "before_relaxation": {"space_group": "P6_3/mmc", "cell": {"a": 3.112, "c": 24.111}, "sites": [["Ta", "4e", 0, 0, 0.158], ["Ta", "4f", "1/3", "2/3", 0.0548], ["Al", "2c", "1/3", "2/3", 0.25], ["C", "2a", 0, 0, 0], ["C", "4f", "1/3", "2/3", 0.6079]]}}, "measured": ["Measured at an unlisted temperature: a = 3.112 Å and c = 24.111 Å (Etzkorn et al., Inorganic Chemistry, 2007; COD 4307746). The relaxed volume is 1.1% larger. In the measured cell, the relaxed fractional coordinates put every atom within 0.01 Å of its measured place."], "notes_on_the_results": {"notes": ["Relaxed Ta₄AlC₃: space group P6_3/mmc, 16 atoms in the primitive cell, 12.78 Å³ per atom, 12.78 g/cm³", "Neighbours: Ta1 has 3 C at 2.17 Å, 3 Al at 2.87 Å and 9 Ta (3 at 3.06 and 6 at 3.12 Å). Ta2 has 6 C (3 at 2.21 and 3 at 2.24 Å) and 12 Ta (3 at 3.06, 6 at 3.12 and 3 at 3.22 Å) [TaC₆ octahedron]. Al has 6 Ta at 2.87 Å and 6 Al at 3.12 Å [anticuboctahedron]. C1 has 6 Ta at 2.24 Å. C2 has 6 Ta (3 at 2.17 and 3 at 2.21 Å).", "Formation energy: −0.643 eV per atom, from bcc Ta (space group Im-3m), fcc Al (space group Fm-3m) and graphite (space group P6_3/mmc).", "Magnetism: no moments. No lower state came from starting with parallel spins.", "Band gap (optB86b-vdW): none, so it is a metal. The density of states at the Fermi level, averaged over about 0.1 eV, is 0.35 per eV per atom."]}, "run_times": {"this_calculation": ["VASP, optB86b-vdW single point, 4 runs (16 atoms): from 32 s (200 k-points, light settings) to 2.7 min (200 k-points, spin-polarised, light settings) on 32 vCPUs, summing to 6.1 min.", "The learned potential PET-OMat, finite-difference Hessian to precondition DFT's relaxation (16 atoms): 10 s on 4 vCPUs (Intel Xeon).", "VASP, optB86b-vdW relaxation (16 atoms, 200 k-points, 4 steps): 10 min on 32 vCPUs (Intel Xeon).", "VASP, optB86b-vdW single point with band energies (16 atoms, 338 k-points, bands at 90 k-points): 4.0 min on 32 vCPUs (AMD EPYC).", "Together these used 11 vCPU-hours."]}}